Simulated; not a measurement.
{"title": "On α-AlF₃(01-12) at its sixfold site, HBr hands one Br to one Al atom, and leaves with one of the surface's halogen atoms", "sort": "barrier of a ligand exchange", "process": "A model of a step in thermal atomic layer etching. Materials and reagents are varied systematically, so this pair needn't be a known or workable etch.", "equation": "F* + HBr → Br* + HF", "notation": "A star marks what is bound to the surface. Each gas is the one written molecule, though some would condense or form dimers, as those of Al and Ga do strongly.", "surface": "α-AlF₃(01-12) at its sixfold site. The reacting atom is one of the top Al atoms, chosen for its bonds to F. It starts with 6 F as neighbours, of which 1 F is terminal. Only paths that hand the ligand to that atom were searched.", "series": [{"series": "On fluorides and fluorinated surfaces, HBr hands one Br to a metal atom, and leaves with one of the surface's halogen atoms", "what_changes": "the surface", "here": "α-AlF₃(01-12) at its sixfold site"}, {"series": "On surfaces of AlF₃, HBr hands one Br to a metal atom, and leaves with one of the surface's halogen atoms", "what_changes": "the face or the site", "here": "α-AlF₃(01-12) at its sixfold site"}, {"series": "On α-AlF₃(01-12) at its sixfold site, a reagent hands one Br to one Al atom, and leaves with one of the surface's halogen atoms", "what_changes": "the reagent", "here": "HBr"}, {"series": "On α-AlF₃(01-12) at its sixfold site, HL hands one L to one Al atom, and leaves with one of the surface's halogen atoms", "what_changes": "the ligand L", "here": "Br"}], "method": {"slab": "The slab was cut from the crystal, at r²SCAN+rVV10's lattice, as a stoichiometric and nonpolar one whose ending the learned potential PET-MAD chose. Both its sides were relaxed in r²SCAN+rVV10 before its lowest atoms were held. For this record DFT relaxed all but the 56 held atoms of the slab's 192 (Al₄₈F₁₄₄), in a periodic cell of 13.87 by 13.87 Å at 88° (1.92 nm²) that is 25 Å high.", "dft": "Plane-wave PAW DFT, with a cutoff of 570 eV (around which the plane waves fade out), the Γ point alone, Gaussian smearing of 0.02 eV and a dipole correction. Each gas is one molecule in a box, at the same cutoff. Structures were converged on r²SCAN+rVV10's own forces, to 0.03 eV/Å unless a doubt says otherwise, by our optimiser, in which a learned potential only chooses the next point. Each energy is then a single point with a search for lower electronic states, magnetic ones included. The values in HSE06-D3(BJ), rev-vdW-DF2, RPBE and ωB97M-V are such single points on r²SCAN+rVV10's structures, and not those methods' own minima or saddles. RPBE has no dispersion term, so can put a state that dispersion binds, as it does a large adsorbed molecule, far too high.", "search": "Paths were searched with the potential PET-MAD (PET-MAD-S 1.6, learned from r²SCAN without spin), with D3(BJ) added. From 15 choices of reacting atoms it relaxed 264 poses with the bonds half made, tried to climb from 36 of them to saddles, and drove the bonds from 20 other starts, and found 25 paths, repeats included. The choices were of these sorts: H goes to a terminal F of the same Al atom; H goes to a bridging F of the same Al atom; H goes to a bridging F that isn't bonded to that Al atom; H goes to a terminal F that isn't bonded to that Al atom. 3 of the lowest paths were then tried in DFT. The record gives one that runs downhill from the gas if there is one, and otherwise the lowest, preferring those without side reactions. Each saddle has a negative curvature in DFT, and was followed down on both sides. A lower path, or another reaction altogether, may exist. Any barrier between the gas and the path's start wasn't searched for in DFT. Where a path's products lie above its saddle, it was ranked mostly by their energy in the potential. The potential also searched for deeper bound states, from about 30 starts in which the ligand had already passed. In r²SCAN+rVV10, none had a rise to the products over 0.1 eV above the path's largest.", "zero_point_terms": "They are harmonic, from the vibrations of 10 atoms at and around the reacting bonds, with all the others held.", "warnings": "The optimiser's points go through the program's interface for dynamics, which can warn of a trajectory's energy whenever the search jumps to an unrelated structure. A real change of electronic state at a given structure shows against its single point, and is then listed as a doubt."}, "known_errors": ["This sort missed our check against the temperatures at which chlorosilanes begin to exchange Cl for F on fluoride powders, which tests only an order. Over 14 cases, the path's highest point over the free reagent in r²SCAN+rVV10 put 16 of 22 like pairs (73%) in the measured order, where the mark was 75% and chance gives 50%. No other reagent or sort of surface was tested. Si(CH₃)₄, which doesn't react, lay above SiCl₄ on 5 of the 5 fluorides that have both values, where the mark was 5 of 6. No single step's measured barrier was found.", "A search with twice the effort and another seed led DFT to a highest saddle or a product over 0.1 eV lower in 8 of 28 repeated cases (by up to 1.19 eV), and to another sort of outcome in 3. On bare oxides alone, it found a lower one in 4 of 7. A finer k-mesh changed 14 cases' energies by 0.003 eV on average (0.4% of their mean size), and by at most 0.01.", "Molecules and crystals passed our check of the changes between like cases, against measured or tabulated enthalpies, which include the vibrations that these energies lack. r²SCAN+rVV10's mean errors, with their shares of the enthalpies' mean size, were 0.17 eV (5%) for 19 sublimations of halides, 0.10 eV (9%) for 13 gaseous dimers and adducts, 0.31 eV (33%) for 9 gas reactions that each exchange two to four F for Cl (half of it from InF₃ alone) and 0.33 eV (35%) for 4 reactions that form gaseous acetylacetonates. In the first two groups its values mostly lie above the enthalpies. On r²SCAN+rVV10's structures the four shares were 4, 8, 50 and 52% in HSE06-D3(BJ); 11, 10, 39 and 46% in rev-vdW-DF2; 43, 42, 41 and 53% in RPBE; 4, 5, 35 and 24% in ωB97M-V.", "Energies are electronic ones, extrapolated to no smearing, with no zero-point, thermal or entropy terms and no spin–orbit coupling. They hold for this slab and coverage, and the slab's size wasn't varied for this case."], "doubts": ["Some of these results are doubtful; see the notes after them."], "reacting_bonds": {"site_and_mechanism": "H goes to a bridging F of the same Al atom", "bonds_to_form": ["Br194–Al18", "H193–F104"], "bonds_to_break": ["H193–Br194"], "bonds_free_to_break_or_stay": ["F104–Al18"]}, "outcome": "Two saddles were found on the path. The step's largest rise is from the path's end to the products apart.", "values": [{"quantity": "barrier", "definition": "The energy of saddle 1 less that of the path's start. It's the path's largest rise from a minimum to a later saddle.", "eV": {"r²SCAN+rVV10": 1.25, "HSE06-D3(BJ)": 1.19, "rev-vdW-DF2": 1.18, "RPBE": 1.08, "ωB97M-V": 1.12}, "agreement": "The slab's 4 methods with dispersion span 0.13 eV, or 10% of r²SCAN+rVV10's value.", "zero_point_term_to_add_eV": {"r²SCAN+rVV10": 0.06}}, {"quantity": "saddle's energy from the gas", "definition": "The energy of saddle 1 less that of the reactants apart. It's negative where the saddle lies below the gas's level.", "eV": {"r²SCAN+rVV10": 0.24, "HSE06-D3(BJ)": 0.27, "rev-vdW-DF2": 0.34, "RPBE": 0.83, "ωB97M-V": 0.27}, "agreement": "The slab's 4 methods with dispersion agree on the sign, and span 0.10 eV, or 42% of r²SCAN+rVV10's value. RPBE, without dispersion, has the same sign as r²SCAN+rVV10.", "zero_point_term_to_add_eV": {"r²SCAN+rVV10": 0.11}}, {"quantity": "reverse barrier", "definition": "The energy of saddle 1 less that of the path's end. It's the largest such rise on the way back from the path's end.", "eV": {"r²SCAN+rVV10": 1.45, "HSE06-D3(BJ)": 1.41, "rev-vdW-DF2": 1.32, "RPBE": 1.18, "ωB97M-V": 1.38}, "agreement": "The slab's 4 methods with dispersion span 0.13 eV, or 9% of r²SCAN+rVV10's value.", "zero_point_term_to_add_eV": {"r²SCAN+rVV10": 0.0}}, {"quantity": "largest rise", "definition": "Each method's own largest rise from one state to a later one, between the reactants and the products, among the states that it calculated. In r²SCAN+rVV10 it's from the path's end to the products apart.", "eV": {"r²SCAN+rVV10": 1.59, "HSE06-D3(BJ)": 1.37, "rev-vdW-DF2": 1.36, "RPBE": 1.08, "ωB97M-V": 1.44}, "agreement": "The slab's 4 methods with dispersion span 0.23 eV, or 14% of r²SCAN+rVV10's value.", "zero_point_term_to_add_eV": {"r²SCAN+rVV10": -0.07}}, {"quantity": "adsorption energy", "definition": "The energy of the path's start less that of the reactants apart. It's negative where the gas binds, before it reacts. Only places near the reacting sites were searched.", "eV": {"r²SCAN+rVV10": -1.01, "HSE06-D3(BJ)": -0.92, "rev-vdW-DF2": -0.84, "RPBE": -0.25, "ωB97M-V": -0.85}, "agreement": "The slab's 4 methods with dispersion agree on the sign, and span 0.17 eV, or 17% of r²SCAN+rVV10's value. RPBE, without dispersion, has the same sign as r²SCAN+rVV10.", "zero_point_term_to_add_eV": {"r²SCAN+rVV10": 0.05}}, {"quantity": "reaction energy", "definition": "The energy of the products apart less that of the reactants apart. It's negative where the step releases energy. The surface after was relaxed from this path's end, and may not be in its lowest form.", "eV": {"r²SCAN+rVV10": 0.38, "HSE06-D3(BJ)": 0.24, "rev-vdW-DF2": 0.38, "RPBE": 0.48, "ωB97M-V": 0.33}, "agreement": "The slab's 4 methods with dispersion agree on the sign, and span 0.14 eV, or 37% of r²SCAN+rVV10's value. RPBE, without dispersion, has the same sign as r²SCAN+rVV10.", "zero_point_term_to_add_eV": {"r²SCAN+rVV10": 0.04}}, {"quantity": "reaction energy before anything leaves", "definition": "The energy of the path's end less that of the reactants apart.", "eV": {"r²SCAN+rVV10": -1.21, "HSE06-D3(BJ)": -1.14, "rev-vdW-DF2": -0.98, "RPBE": -0.35, "ωB97M-V": -1.11}, "agreement": "The slab's 4 methods with dispersion agree on the sign, and span 0.23 eV, or 19% of r²SCAN+rVV10's value. RPBE, without dispersion, has the same sign as r²SCAN+rVV10.", "zero_point_term_to_add_eV": {"r²SCAN+rVV10": 0.11}}, {"quantity": "desorption energy of what leaves", "definition": "The energy of the products apart less that of the path's end. It includes the surface's relaxation afterwards, and no barrier to it was searched for.", "eV": {"r²SCAN+rVV10": 1.59, "HSE06-D3(BJ)": 1.37, "rev-vdW-DF2": 1.36, "RPBE": 0.83, "ωB97M-V": 1.44}, "agreement": "The slab's 4 methods with dispersion agree on the sign, and span 0.23 eV, or 14% of r²SCAN+rVV10's value. RPBE, without dispersion, has the same sign as r²SCAN+rVV10.", "zero_point_term_to_add_eV": {"r²SCAN+rVV10": -0.07}}], "rate_constants": {"about": "log₁₀ of rates in s⁻¹ over one saddle at one site, by harmonic transition-state theory. Each takes its method's energies, and r²SCAN+rVV10's quantum vibrations of the atoms that the zero-point terms cover, with those under 50 cm⁻¹ raised to that. The spread is that of the methods with dispersion. It isn't the whole error, since tunnelling, other paths, anharmonic motion and the other atoms' entropy are left out. None is given where a barrier is too low for the theory, or from a molecule that the method binds by under 3kT. They haven't been checked against measurements, and aren't rates of growth or etching.", "tables": [{"of": "From the gas over saddle 1. It's for a free site and an ideal gas at 1 Torr, and holds while adsorbed molecules mostly desorb again. None is given where they would mostly fill the site. The products lie above this saddle, so the whole step can be far slower.", "rates": [{"celsius": 150, "log10_per_second": {"r²SCAN+rVV10": null, "HSE06-D3(BJ)": -2.3, "rev-vdW-DF2": -3.2, "RPBE": -9.0, "ωB97M-V": -2.4}}, {"celsius": 250, "log10_per_second": {"r²SCAN+rVV10": -1.2, "HSE06-D3(BJ)": -1.5, "rev-vdW-DF2": -2.2, "RPBE": -6.9, "ωB97M-V": -1.5}, "spread_in_decades": 1.0}, {"celsius": 350, "log10_per_second": {"r²SCAN+rVV10": -0.6, "HSE06-D3(BJ)": -0.9, "rev-vdW-DF2": -1.5, "RPBE": -5.4, "ωB97M-V": -0.9}, "spread_in_decades": 0.9}]}, {"of": "From the path's start over saddle 1. The molecule can desorb instead, so this doesn't rank gases by how readily they react. The products lie above this saddle, so the whole step can be far slower.", "rates": [{"celsius": 150, "log10_per_second": {"r²SCAN+rVV10": -2.6, "HSE06-D3(BJ)": -1.9, "rev-vdW-DF2": -1.8, "RPBE": -0.6, "ωB97M-V": -1.1}, "spread_in_decades": 1.5}, {"celsius": 250, "log10_per_second": {"r²SCAN+rVV10": 0.4, "HSE06-D3(BJ)": 1.0, "rev-vdW-DF2": 1.1, "RPBE": 2.0, "ωB97M-V": 1.6}, "spread_in_decades": 1.2}, {"celsius": 350, "log10_per_second": {"r²SCAN+rVV10": 2.5, "HSE06-D3(BJ)": 3.0, "rev-vdW-DF2": 3.0, "RPBE": 3.8, "ωB97M-V": 3.5}, "spread_in_decades": 1.0}]}, {"of": "Backwards from the path's end over saddle 1. The molecule can desorb instead, so this doesn't rank gases by how readily they react.", "rates": [{"celsius": 150, "log10_per_second": {"r²SCAN+rVV10": -4.3, "HSE06-D3(BJ)": -3.8, "rev-vdW-DF2": -2.8, "RPBE": -1.2, "ωB97M-V": -3.6}, "spread_in_decades": 1.5}, {"celsius": 250, "log10_per_second": {"r²SCAN+rVV10": -1.0, "HSE06-D3(BJ)": -0.5, "rev-vdW-DF2": 0.3, "RPBE": 1.6, "ωB97M-V": -0.3}, "spread_in_decades": 1.3}, {"celsius": 350, "log10_per_second": {"r²SCAN+rVV10": 1.3, "HSE06-D3(BJ)": 1.7, "rev-vdW-DF2": 2.4, "RPBE": 3.5, "ωB97M-V": 1.9}, "spread_in_decades": 1.1}]}]}, "states": {"about": "All of these are r²SCAN+rVV10's, unless a key names another method. An atom's number is its place in the cell, and a bonded neighbour is any atom within about 1.3 times the sum of the covalent radii, which at a saddle can be a mere contact. Energies count from the surface before the step, with any arriving gas far away. An imaginary wavenumber is from DFT's curvature along a direction that the optimiser's model gave, so its size is a lower limit. Stiff vibrations are the harmonic ones above 1300 cm⁻¹, of the atoms around the reacting bonds alone. A slab's gap and edges are those of the whole thin slab at its k-points, surface states and underside included, so they aren't the material's own. Where a molecule has no bound empty level, its LUMO is a state of its box. The dipole is the whole cell's, and is positive where its positive end is on top.", "in_order": [{"state": "the surface before the step", "is": "a minimum", "lengths_Å": {"F104–Al18": 1.86}, "bonded_neighbours_Å": {"Al18": "F178 1.66, F65 1.83, F117 1.84, F105 1.85, F104 1.86, F61 1.90", "F104": "Al16 1.76, Al18 1.86"}, "bader_charges_e": {"Al18": 2.66, "F104": -0.89}, "gap_eV": {"r²SCAN+rVV10": 6.76, "HSE06-D3(BJ)": 8.19}, "band_edges_from_the_vacuum_eV": {"r²SCAN+rVV10": {"highest_filled": -10.18, "lowest_empty": -3.42}, "HSE06-D3(BJ)": {"highest_filled": -11.36, "lowest_empty": -3.17}}, "dipole_e_Å": 0.0}, {"state": "the arriving gas", "is": "a molecule of HBr", "lengths_Å": {"H193–Br194": 1.42}, "stiff_vibrations_per_cm": [2637], "bonded_neighbours_Å": {"H193": "Br194 1.42", "Br194": "H193 1.42"}, "bader_charges_e": {"H193": 0.13, "Br194": -0.13}, "homo_lumo_gap_eV": {"r²SCAN+rVV10": 6.8, "HSE06-D3(BJ)": 7.32}}, {"state": "the path's start", "is": "a minimum", "energy_eV": -1.01, "lengths_Å": {"Br194–Al18": 3.82, "H193–F104": 1.37, "H193–Br194": 1.53, "F104–Al18": 1.73}, "stiff_vibrations_per_cm": [1569], "bonded_neighbours_Å": {"Al18": "F104 1.73, F178 1.80, F65 1.82, F117 1.83, F105 1.84, F61 1.85", "F104": "Al18 1.73", "H193": "Br194 1.53", "Br194": "H193 1.53, Al17 2.54"}, "bader_charges_e": {"Al18": 2.66, "F104": -0.81, "H193": 0.42, "Br194": -0.41, "sum over the atoms from the gas": 0.01}, "gap_eV": {"r²SCAN+rVV10": 5.61, "HSE06-D3(BJ)": 6.5}, "dipole_e_Å": 0.33, "other_bonds_since_the_reactants": "Al16–F105, Al17–F178 and Al17–Br194 formed, and Al16–F104 and Al17–F105 parted"}, {"state": "saddle 1", "is": "a saddle", "energy_eV": 0.24, "lengths_Å": {"Br194–Al18": 3.33, "H193–F104": 0.96, "H193–Br194": 2.19, "F104–Al18": 2.86}, "angles_deg": {"H193–Br194–Al18": 61, "F104–Al18–Br194": 59, "Br194–H193–F104": 152, "Al18–F104–H193": 86}, "imaginary_wavenumber_per_cm": 106, "stiff_vibrations_per_cm": [3272], "bonded_neighbours_Å": {"Al18": "F178 1.75, F61 1.77, F117 1.79, F105 1.79, F65 1.80", "F104": "H193 0.96", "H193": "F104 0.96", "Br194": "Al17 2.45"}, "bader_charges_e": {"Al18": 2.65, "F104": -0.78, "H193": 0.71, "Br194": -0.72}, "gap_eV": {"r²SCAN+rVV10": 4.99, "HSE06-D3(BJ)": 5.78}, "dipole_e_Å": 0.16, "other_bonds_since_the_reactants": "Al16–F105, Al17–F178 and Al17–Br194 formed, and Al16–F104 and Al17–F105 parted"}, {"state": "intermediate 1", "is": "a minimum", "energy_eV": -1.1, "lengths_Å": {"Br194–Al18": 2.41, "H193–F104": 1.03, "H193–Br194": 1.87, "F104–Al18": 3.6}, "stiff_vibrations_per_cm": [2234], "bonded_neighbours_Å": {"Al18": "F105 1.80, F65 1.82, F117 1.82, F178 1.83, F61 1.86, Br194 2.41", "F104": "H193 1.03, Al16 1.85", "H193": "F104 1.03, Br194 1.87", "Br194": "H193 1.87, Al18 2.41"}, "bader_charges_e": {"Al18": 2.63, "F104": -0.78, "H193": 0.66, "Br194": -0.67}, "gap_eV": {"r²SCAN+rVV10": 5.68, "HSE06-D3(BJ)": 6.51}, "dipole_e_Å": 0.29, "other_bonds_since_the_reactants": "Al16–F105 and Al17–F178 formed, and Al17–F105 parted"}, {"state": "saddle 2", "is": "a saddle", "energy_eV": -0.71, "lengths_Å": {"Br194–Al18": 2.33, "H193–F104": 0.94, "H193–Br194": 2.75, "F104–Al18": 3.8}, "angles_deg": {"H193–Br194–Al18": 91, "F104–Al18–Br194": 55, "Br194–H193–F104": 105, "Al18–F104–H193": 72}, "imaginary_wavenumber_per_cm": 565, "stiff_vibrations_per_cm": [3692], "bonded_neighbours_Å": {"Al18": "F105 1.82, F117 1.83, F65 1.83, F178 1.84, F61 1.90, Br194 2.33", "F104": "H193 0.94, Al16 1.92", "H193": "F104 0.94", "Br194": "Al18 2.33"}, "bader_charges_e": {"Al18": 2.62, "F104": -0.79, "H193": 0.78, "Br194": -0.77}, "gap_eV": {"r²SCAN+rVV10": 4.89, "HSE06-D3(BJ)": 5.71}, "dipole_e_Å": 0.28, "other_bonds_since_the_reactants": "Al16–F105 and Al17–F178 formed, and Al17–F105 parted"}, {"state": "the path's end", "is": "a minimum", "energy_eV": -1.21, "lengths_Å": {"Br194–Al18": 2.31, "H193–F104": 1.06, "H193–Br194": 4.02, "F104–Al18": 3.73}, "stiff_vibrations_per_cm": [1951], "bonded_neighbours_Å": {"Al18": "F105 1.82, F117 1.83, F178 1.85, F65 1.86, F61 1.91, Br194 2.31", "F104": "H193 1.06, Al16 1.84", "H193": "F104 1.06, F183 1.27", "Br194": "Al18 2.31"}, "bader_charges_e": {"Al18": 2.62, "F104": -0.81, "H193": 0.75, "Br194": -0.77}, "gap_eV": {"r²SCAN+rVV10": 4.58, "HSE06-D3(BJ)": 5.39}, "dipole_e_Å": 0.24, "other_bonds_since_the_reactants": "Al16–F105, Al17–F178 and F183–H193 formed, and Al17–F105 parted"}, {"state": "the surface after the step", "is": "a minimum", "lengths_Å": {"Br194–Al18": 2.31}, "bonded_neighbours_Å": {"Al18": "F65 1.83, F117 1.84, F178 1.84, F105 1.85, F61 1.91, Br194 2.31", "Br194": "Al18 2.31"}, "bader_charges_e": {"Al18": 2.62, "Br194": -0.78}, "gap_eV": {"r²SCAN+rVV10": 4.69, "HSE06-D3(BJ)": 5.5}, "band_edges_from_the_vacuum_eV": {"r²SCAN+rVV10": {"highest_filled": -8.12, "lowest_empty": -3.43}, "HSE06-D3(BJ)": {"highest_filled": -8.68, "lowest_empty": -3.18}}, "dipole_e_Å": -0.01, "other_bonds_since_the_reactants": "Al16–F105 and Al17–F178 formed, and Al17–F105 parted"}, {"state": "the leaving gas", "is": "a molecule of HF", "lengths_Å": {"H193–F104": 0.92}, "stiff_vibrations_per_cm": [4093], "bonded_neighbours_Å": {"F104": "H193 0.92", "H193": "F104 0.92"}, "bader_charges_e": {"F104": -0.72, "H193": 0.72}, "homo_lumo_gap_eV": {"r²SCAN+rVV10": 9.74, "HSE06-D3(BJ)": 10.74}}]}, "structures": {"about": "Positions in Å of the reacting groups and the atoms that hold them, with the vacuum along +z. The minima and saddles are r²SCAN+rVV10's. The slab is periodic in its plane, so two bonded atoms may be printed a cell apart.", "the path's start": "Al16 10.92 3.89 14.52; Al17 7.36 0.37 14.72; Al18 10.85 0.39 14.84; F61 11.12 0.00 13.05; F65 12.62 0.10 15.11; F104 10.59 0.78 16.51; F105 11.22 2.15 14.46; F117 10.52 -1.39 15.13; F178 9.12 0.66 14.41; F183 14.12 4.27 16.49; H193 9.33 0.53 16.97; Br194 7.87 0.12 17.20", "saddle 1": "Al16 10.90 3.85 14.58; Al17 7.41 0.39 14.76; Al18 10.84 0.36 14.60; F61 11.21 -0.10 12.93; F65 12.53 0.18 15.15; F104 10.85 2.24 16.75; F105 11.20 2.09 14.30; F117 10.53 -1.33 15.08; F178 9.17 0.70 14.17; F183 14.17 4.29 16.53; H193 10.00 1.87 17.00; Br194 8.49 0.28 16.96", "saddle 2": "Al16 10.95 3.88 14.67; Al17 7.32 0.42 14.55; Al18 10.85 0.38 14.93; F61 11.06 0.00 13.08; F65 12.64 0.03 15.06; F104 11.35 3.79 16.54; F105 11.22 2.11 14.46; F117 10.51 -1.41 15.12; F178 9.07 0.64 14.51; F183 14.02 4.10 16.51; H193 11.98 3.19 16.93; Br194 10.61 0.83 17.20", "the path's end": "Al16 10.98 3.86 14.71; Al17 7.32 0.43 14.54; Al18 10.79 0.40 14.89; F61 11.11 -0.02 13.05; F65 12.61 0.10 15.13; F104 11.63 3.69 16.42; F105 11.22 2.10 14.41; F117 10.50 -1.40 15.07; F178 9.06 0.65 14.28; F183 13.89 4.17 16.44; H193 12.66 3.92 16.55; Br194 10.18 0.81 17.08"}, "notes_on_the_results": {"doubts": ["At the path's start F105 has already moved 2.6 Å, and bonded to a new metal atom. That move's saddle wasn't sought, and may be the higher one.", "DFT also converged a saddle 0.48 eV lower, on a proposed path that it didn't follow. That may belong to only a part of the step or lead to a poorer product, or the barrier may be that much lower."]}, "run_times": ["search for a molecule's low forms with the learned potential OrbMol-v2, 2 runs (2 atoms): 9 to 16 s each on 8 vCPUs (AMD EPYC).", "search for the step's paths with the learned potential PET-MAD and D3(BJ) (194 atoms): 11,906 s on 16 vCPUs (AMD EPYC).", "r²SCAN+rVV10 relaxation, with the learned potential PET-MAD choosing the steps, 6 runs (192 to 194 atoms): 77 to 384 s each on 16 vCPUs (AMD EPYC, Intel Xeon).", "r²SCAN+rVV10 single point, with a search for lower electronic states, 11 runs (192 to 194 atoms): 74 to 254 s each on 16 vCPUs (AMD EPYC, AMD EPYC 9755, Intel Xeon, Intel Xeon 6975P-C).", "r²SCAN+rVV10 relaxation of a molecule in the DFT code, with the learned potential PET-MAD choosing the steps, 3 runs (2 atoms): 11 to 15 s each on 8 vCPUs (AMD EPYC).", "r²SCAN+rVV10 single point of a molecule in the DFT code, with a search for lower electronic states, 5 runs (2 atoms): 13 to 36 s each on 8 vCPUs (AMD EPYC).", "r²SCAN+rVV10 search for saddles and their ends in the DFT code, with the learned potential PET-MAD choosing the steps (194 atoms): 3,106 s on 16 vCPUs (AMD EPYC).", "rev-vdW-DF2 single point of a molecule in the DFT code, with a search for lower electronic states, 4 runs (2 atoms): 14 to 19 s each on 8 vCPUs (AMD EPYC).", "RPBE single point of a molecule in the DFT code, with a search for lower electronic states, 4 runs (2 atoms): 8 to 9 s each on 8 vCPUs (AMD EPYC).", "HSE06-D3(BJ) single point of a molecule in the DFT code, with a search for lower electronic states, 4 runs (2 atoms): 13 to 21 s each on 8 vCPUs (AMD EPYC).", "ωB97M-V single point of a molecule in the DFT code, with a search for lower electronic states, 4 runs (2 atoms): 32 to 66 s each on 8 vCPUs (AMD EPYC).", "rev-vdW-DF2 single point, with a search for lower electronic states, 3 runs (192 atoms): 55 to 78 s each on 16 vCPUs (AMD EPYC).", "RPBE single point, with a search for lower electronic states, 3 runs (192 atoms): 38 to 98 s each on 16 vCPUs (AMD EPYC).", "HSE06-D3(BJ) single point, with a search for lower electronic states, 2 runs (192 atoms): 15 to 16 s each on one H200.", "ωB97M-V single point, with a search for lower electronic states, 2 runs (192 atoms): 34 to 45 s each on one H200.", "rev-vdW-DF2 single points on 6 structures in the DFT code, with a search for lower electronic states (194 atoms): 388 s on 16 vCPUs (AMD EPYC).", "RPBE single points on 6 structures in the DFT code, with a search for lower electronic states (194 atoms): 645 s on 16 vCPUs (Intel Xeon).", "HSE06-D3(BJ) single points on 6 structures in the DFT code, with a search for lower electronic states (194 atoms): 107 s on one H100.", "ωB97M-V single points on 6 structures in the DFT code, with a search for lower electronic states (194 atoms): 259 s on one H100.", "r²SCAN+rVV10 force constants by finite differences in the DFT code, 7 runs (192 to 194 atoms): 668 to 2,162 s each on 16 vCPUs (AMD EPYC, Intel Xeon, Intel Xeon 6975P-C).", "r²SCAN+rVV10 force constants by finite differences in the DFT code, 2 runs (2 atoms): 31 to 41 s each on 8 vCPUs (AMD EPYC).", "search for bound states with the learned potential PET-MAD and D3(BJ) (194 atoms): 426 s on 16 vCPUs (AMD EPYC).", "search for low forms with the learned potential PET-MAD and D3(BJ) (192 atoms): 2,372 s on 16 vCPUs (AMD EPYC).", "HSE06-D3(BJ) single point, with a search for lower electronic states (192 atoms): 764 s on 16 vCPUs (AMD EPYC 9755).", "ωB97M-V single point, with a search for lower electronic states (192 atoms): 3,336 s on 16 vCPUs (AMD EPYC 9755).", "r²SCAN+rVV10 relaxation of a molecule in the DFT code, with the learned potential OrbMol-v2 choosing the steps, 2 runs (2 atoms): 12 to 13 s each on 16 vCPUs (AMD EPYC)."]}